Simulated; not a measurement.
{"material": "amorphous SiO₂/largely crystalline HfO₂ with an oxide layer of 75% Ca and 25% Ra", "family": "dipole layers between amorphous silica and largely crystalline hafnia", "design": {"dopant": "Ca", "codopant": "Ra", "share": 25}, "added_cations_1e14_per_cm2": {"Ca": 5.44, "Ra": 1.81}, "method": "Learned potentials made this structure. NEP89 quenched the two films, and PET-MAD relaxed them, and then, with every mass set to 25 u, melted the middle of the stack at 5000 K, held it at 3200 K for 4.5 ps, cooled it to 1400 K in 9 ps and then to 100 K, and relaxed it. r²SCAN at 500 eV (PAW, Γ point, dipole correction) then relaxed it for up to 12 steps, towards 0.12 eV/Å. Atoms tagged 0 stayed where the potentials put them, and those tagged 2 moved as one body. The undoped stacks' and crystalline oxides' values were calculated beforehand in the DFT code, with the same PAW files. A threshold shift is the vacuum step of a blank, which is the same stack with a layer of HfO₂, less this stack's.", "check_against_measurements": "This method missed its check: for six elements, differences between mean shifts were 0.32 V off, where 0.25 was allowed and predicting no change gives 0.44. That supports a large change's direction, and not its size. The other quantities are unchecked. No measured shift was compared for Ca. No measured shift was compared for Ra.", "limits": "There is no silicon channel, gate metal or fixed charge, and the layer was put at the interface by hand. The potentials have no explicit long-range electrostatics. PET-MAD's energies favour large dipoles more than r²SCAN's do, so it probably exaggerates differences between layers. The slab's free faces can set its gap. The melt's height is fixed by an assumed volume for each oxide, which the added thickness mostly repeats.", "note": "This is one small glass. Its step scatters from glass to glass by 0.6 to 1.2 V, depending on the layer, so only the mean of many is a prediction. A state's shares are as the DFT code divides it among the atoms, and another division would give other shares.", "zero_of_the_shifts": "The blank only adds HfO₂ to HfO₂, which should shift nothing, yet its vacuum step lies 0.26 ± 0.05 V from that of the stack with no layer, for an unknown cause. So the zero of these shifts is unsure by about that much, and those from the blank were mostly more negative than the measured ones.", "threshold_shift_of_all_cells_V": {"mean": -1.107, "standard_error": 0.083, "cells": 127, "mean_from_the_stack_with_no_layer": -0.846}, "r2SCAN": {"vacuum_step_hafnia_less_silica_eV": -0.789, "slab_gap_eV": 4.009, "highest_filled_state_shares": {"O": 0.95, "Si": 0.02, "Hf": 0.01, "Ca": 0.02, "Ra": 0.01}, "lowest_empty_state_shares": {"O": 0.4, "Si": 0.0, "Hf": 0.6, "Ca": 0.0, "Ra": 0.0}, "threshold_shift_V": -0.626, "largest_force_left_eV_per_angstrom": 0.107, "dopants": {"Ca": {"effective_coordination_number": 4.64, "oxygen_bond_angstrom": 2.338, "share_of_its_oxygens_on_Si": 0.88, "share_of_its_oxygens_on_Hf": 0.29}, "Ra": {"effective_coordination_number": 5.95, "oxygen_bond_angstrom": 2.818, "share_of_its_oxygens_on_Si": 0.62, "share_of_its_oxygens_on_Hf": 0.46}}, "Si_O_Si_bridges": 40, "oxygens_on_one_Si": 16, "O_O_bonds": 0}, "structure_from_the_learned_potentials": {"cell_angstrom": [10.5, 10.5, 29.0], "elements": "O O O O O Si Si O Si Si Si O Si Si O O O Si O Si Si O O Si Si Si O O O O O Si O O O O O O O O Si O O O Si O O O O O O O O Si O O O Si Si O Si Si Si O Si O Si O O O O O Hf O O O Hf O Hf O O O O O O O Hf O O O Hf Hf O O O O Hf O O O O O O Hf Hf O Hf O Hf O O Hf O O Hf Hf O O Hf O Hf O Hf O Hf O Hf O O Hf O Hf O O Hf O O O O O O O Hf Hf Ca Ca O O O O Ra O O Ra Ca Ca O Ca O Ca", "tags": "1010110000001111001011010011000100110011101000010101110010110100101101102112222212121122122122212121111111122221112221122112111222121212212112111111111111111111", "positions_angstrom": [[9.545, 6.311, 12.126], [6.463, 9.793, 5.252], [5.463, 1.125, 14.012], [7.145, 3.904, 5.633], [6.212, 9.899, 12.239], [9.341, 0.702, 9.001], [5.062, 9.721, 6.09], [4.737, 3.018, 6.176], [2.286, 0.317, 6.169], [1.471, 7.931, 7.438], [6.609, 5.971, 8.525], [3.157, 4.156, 7.906], [1.112, 7.486, 15.536], [9.114, 4.753, 11.952], [1.309, 8.296, 9.044], [1.571, 5.987, 12.754], [5.326, 6.929, 8.15], [5.747, 4.28, 6.367], [6.734, 6.982, 13.791], [3.699, 2.698, 7.366], [0.815, 9.276, 10.284], [2.405, 3.449, 12.719], [3.79, 0.089, 5.533], [2.668, 4.93, 12.12], [8.681, 3.822, 6.2], [6.807, 9.943, 8.519], [9.832, 9.89, 9.776], [1.56, 0.026, 10.912], [4.597, 8.189, 5.98], [6.177, 4.528, 7.918], [0.676, 4.201, 8.544], [3.994, 1.942, 10.116], [8.748, 3.639, 7.82], [8.982, 10.395, 5.313], [0.507, 6.145, 16.262], [6.719, 5.717, 10.068], [1.889, 9.407, 6.881], [8.011, 6.479, 7.804], [9.845, 2.108, 9.724], [7.687, 0.768, 8.987], [2.179, 4.055, 9.223], [4.516, 2.015, 8.584], [8.596, 5.586, 14.881], [9.978, 0.842, 7.529], [9.97, 1.032, 5.913], [5.452, 10.163, 7.629], [8.366, 7.775, 5.49], [2.414, 2.534, 9.904], [2.732, 6.909, 7.186], [0.629, 8.245, 11.546], [0.962, 0.732, 5.305], [7.555, 4.76, 12.492], [4.315, 0.422, 10.59], [7.228, 5.426, 14.049], [9.45, 2.54, 5.554], [2.49, 1.681, 7.043], [7.298, 1.849, 12.15], [7.912, 9.303, 5.831], [5.213, 9.618, 10.974], [6.298, 9.167, 9.82], [9.066, 6.73, 6.544], [6.78, 0.688, 13.077], [4.341, 6.862, 6.841], [4.889, 5.607, 5.936], [0.399, 7.061, 12.573], [9.337, 5.275, 5.863], [9.757, 3.633, 9.077], [4.313, 8.416, 11.467], [0.046, 7.358, 6.875], [2.371, 5.054, 10.462], [9.083, 4.423, 10.319], [7.828, 9.237, 7.464], [9.556, 9.4, 22.208], [1.768, 2.127, 19.172], [3.75, 3.922, 17.884], [0.168, 0.65, 21.929], [6.887, 7.65, 23.299], [5.736, 2.4, 23.738], [4.296, 2.398, 22.219], [2.928, 9.392, 23.681], [9.384, 9.312, 20.01], [0.484, 5.9, 23.744], [0.977, 4.533, 18.875], [5.736, 5.903, 23.738], [7.714, 0.022, 14.307], [9.347, 2.397, 20.045], [6.888, 4.151, 23.304], [2.926, 5.895, 23.692], [4.141, 9.36, 20.115], [0.169, 4.148, 21.932], [9.553, 2.4, 22.211], [2.826, 7.768, 19.568], [2.891, 0.648, 21.733], [5.416, 4.148, 21.923], [2.927, 2.39, 23.697], [5.341, 9.473, 16.127], [9.554, 5.9, 22.207], [4.119, 2.5, 20.133], [0.484, 2.397, 23.748], [10.043, 3.683, 12.658], [6.308, 4.492, 18.688], [3.824, 8.045, 17.935], [9.125, 7.728, 17.896], [5.34, 2.721, 18.279], [10.21, 5.913, 18.134], [7.254, 0.006, 17.639], [0.094, 9.226, 18.233], [5.418, 7.646, 21.913], [4.299, 5.896, 22.218], [2.894, 7.636, 21.733], [8.175, 2.404, 23.676], [7.908, 7.797, 19.574], [6.821, 9.514, 19.883], [3.61, 5.909, 20.011], [1.636, 7.645, 23.318], [1.634, 4.145, 23.324], [8.144, 4.15, 21.719], [0.989, 7.305, 18.906], [6.466, 0.561, 15.859], [8.144, 0.654, 21.719], [6.885, 0.651, 23.302], [6.44, 7.496, 18.309], [3.066, 0.68, 19.631], [8.175, 9.401, 23.669], [2.775, 4.071, 19.578], [1.747, 9.709, 19.224], [8.146, 0.575, 19.474], [2.891, 4.138, 21.74], [0.485, 9.398, 23.746], [4.301, 9.396, 22.21], [8.942, 5.916, 19.935], [1.636, 0.646, 23.32], [6.046, 4.55, 14.639], [0.172, 7.651, 21.924], [7.95, 3.977, 19.599], [5.736, 9.4, 23.732], [8.176, 5.904, 23.671], [4.488, 0.716, 18.236], [8.146, 7.648, 21.717], [6.012, 2.352, 16.499], [6.889, 2.15, 19.512], [5.414, 0.65, 21.917], [0.097, 2.59, 18.121], [5.444, 9.284, 18.265], [4.783, 3.255, 13.332], [0.918, 2.024, 11.732], [9.117, 4.127, 17.949], [9.825, 0.627, 18.134], [0.506, 2.76, 16.298], [0.659, 8.834, 16.331], [3.625, 9.289, 13.9], [4.775, 2.951, 11.05], [2.652, 7.348, 15.207], [4.862, 5.979, 16.583], [5.712, 6.668, 11.748], [8.423, 7.972, 14.86], [0.19, 7.679, 14.096], [0.026, 4.285, 14.842], [4.123, 5.404, 12.554], [6.853, 3.312, 10.472]]}, "structure_after_r2SCAN": {"cell_angstrom": [10.5, 10.5, 29.0], "elements": "O O O O O Si Si O Si Si Si O Si Si O O O Si O Si Si O O Si Si Si O O O O O Si O O O O O O O O Si O O O Si O O O O O O O O Si O O O Si Si O Si Si Si O Si O Si O O O O O Hf O O O Hf O Hf O O O O O O O Hf O O O Hf Hf O O O O Hf O O O O O O Hf Hf O Hf O Hf O O Hf O O Hf Hf O O Hf O Hf O Hf O Hf O Hf O O Hf O Hf O O Hf O O O O O O O Hf Hf Ca Ca O O O O Ra O O Ra Ca Ca O Ca O Ca", "tags": "1010110000001111001011010011000100110011101000010101110010110100101101102112222212121122122122212121111111122221112221122112111222121212212112111111111111111111", "positions_angstrom": [[9.439, 6.35, 11.872], [6.463, 9.793, 5.252], [5.353, 1.167, 13.567], [7.145, 3.904, 5.633], [6.119, 9.712, 12.164], [9.332, 0.711, 8.998], [5.062, 9.721, 6.09], [4.737, 3.018, 6.176], [2.286, 0.317, 6.169], [1.471, 7.931, 7.438], [6.609, 5.971, 8.525], [3.157, 4.156, 7.906], [0.809, 7.714, 15.307], [9.012, 4.789, 11.856], [1.312, 8.321, 9.027], [1.373, 5.942, 12.746], [5.326, 6.929, 8.15], [5.747, 4.28, 6.367], [6.685, 6.968, 13.805], [3.699, 2.698, 7.366], [0.818, 9.292, 10.264], [2.255, 3.452, 12.769], [3.79, 0.089, 5.533], [2.541, 4.926, 12.148], [8.681, 3.822, 6.2], [6.807, 9.943, 8.519], [9.84, 9.904, 9.768], [1.551, 0.032, 10.95], [4.597, 8.189, 5.98], [6.177, 4.528, 7.918], [0.676, 4.201, 8.544], [3.982, 1.911, 10.122], [8.748, 3.639, 7.82], [8.982, 10.395, 5.313], [0.376, 6.342, 16.09], [6.664, 5.731, 10.077], [1.889, 9.407, 6.881], [8.011, 6.479, 7.804], [9.864, 2.11, 9.705], [7.684, 0.774, 8.958], [2.174, 4.034, 9.225], [4.516, 2.015, 8.584], [8.63, 5.598, 14.831], [9.978, 0.842, 7.529], [9.97, 1.032, 5.913], [5.452, 10.163, 7.629], [8.366, 7.775, 5.49], [2.401, 2.511, 9.89], [2.732, 6.909, 7.186], [0.68, 8.23, 11.485], [0.962, 0.732, 5.305], [7.496, 4.752, 12.481], [4.314, 0.37, 10.524], [7.226, 5.435, 14.07], [9.45, 2.54, 5.554], [2.49, 1.681, 7.043], [7.445, 1.576, 11.874], [7.912, 9.303, 5.831], [5.158, 9.508, 10.865], [6.312, 9.109, 9.769], [9.066, 6.73, 6.544], [6.73, 0.573, 12.857], [4.341, 6.862, 6.841], [4.889, 5.607, 5.936], [0.248, 7.064, 12.461], [9.337, 5.275, 5.863], [9.748, 3.632, 9.065], [4.192, 8.326, 11.251], [0.046, 7.358, 6.875], [2.329, 5.023, 10.48], [8.976, 4.405, 10.242], [7.828, 9.237, 7.464], [8.87, 9.581, 21.845], [1.12, 2.321, 18.916], [3.115, 4.11, 17.49], [-0.518, 0.831, 21.566], [6.201, 7.831, 22.936], [5.05, 2.581, 23.376], [3.61, 2.579, 21.856], [2.242, 9.572, 23.318], [8.741, 9.478, 19.644], [-0.202, 6.081, 23.382], [0.361, 4.72, 18.522], [5.05, 6.084, 23.376], [7.476, -0.011, 14.232], [8.682, 2.574, 19.706], [6.202, 4.332, 22.942], [2.24, 6.076, 23.33], [3.489, 9.534, 19.767], [-0.517, 4.329, 21.569], [8.867, 2.581, 21.848], [2.172, 7.934, 19.217], [2.204, 0.829, 21.371], [4.73, 4.329, 21.56], [2.241, 2.572, 23.334], [4.769, 9.66, 15.795], [8.868, 6.081, 21.844], [3.507, 2.69, 19.748], [-0.202, 2.578, 23.385], [9.983, 3.741, 12.532], [5.715, 4.627, 18.188], [3.211, 8.178, 17.618], [8.518, 7.898, 17.437], [4.676, 2.885, 17.837], [9.628, 6.069, 17.703], [6.662, 0.212, 17.341], [-0.517, 9.411, 17.908], [4.731, 7.827, 21.55], [3.613, 6.077, 21.855], [2.208, 7.817, 21.37], [7.489, 2.585, 23.314], [7.3, 7.97, 19.184], [6.184, 9.677, 19.54], [2.984, 6.088, 19.673], [0.95, 7.826, 22.955], [0.948, 4.326, 22.961], [7.458, 4.331, 21.357], [0.294, 7.495, 18.634], [5.959, 0.656, 15.546], [7.458, 0.835, 21.356], [6.198, 0.832, 22.939], [5.851, 7.699, 17.918], [2.43, 0.866, 19.283], [7.489, 9.582, 23.306], [2.168, 4.262, 19.195], [1.134, 9.892, 18.857], [7.505, 0.765, 19.142], [2.205, 4.319, 21.377], [-0.201, 9.579, 23.383], [3.615, 9.577, 21.848], [8.297, 6.096, 19.536], [0.95, 0.827, 22.957], [6.052, 4.558, 14.658], [-0.514, 7.832, 21.561], [7.31, 4.157, 19.194], [5.05, 9.581, 23.369], [7.49, 6.085, 23.308], [3.837, 0.868, 17.895], [7.46, 7.829, 21.354], [5.069, 2.379, 15.972], [6.245, 2.332, 19.081], [4.728, 0.831, 21.554], [-0.505, 2.75, 17.806], [4.79, 9.453, 17.939], [4.625, 3.298, 13.55], [0.787, 2.056, 11.703], [8.531, 4.271, 17.591], [9.208, 0.803, 17.814], [0.122, 2.825, 16.044], [0.131, 9.008, 16.038], [3.167, 9.637, 13.419], [4.718, 2.9, 11.114], [2.32, 7.748, 14.873], [4.409, 6.246, 16.142], [5.613, 6.652, 11.8], [8.212, 8.21, 14.859], [-0.138, 7.741, 13.893], [0.122, 4.424, 14.625], [3.976, 5.405, 12.633], [6.787, 3.266, 10.504]]}, "run_times": ["melt and quench of 2 cells with the learned potential PET-MAD, 64 runs (160 atoms): 3,443 to 6,582 s each on 4 vCPUs (AMD EPYC, Intel Xeon).", "r²SCAN relaxation, 127 runs (160 atoms): 231 to 2,718 s each on 16 vCPUs (AMD EPYC, Intel Xeon).", "HSE06 single point, 4 runs (160 atoms): 812 to 946 s each on 16 vCPUs (Intel Xeon)."]}